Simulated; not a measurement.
{"formula": "Ag3CuS2", "space_group": "I4_1/a", "property": "electric field gradients and quadrupole couplings", "method": {"name": "r²SCAN", "program": "dft", "known_error": "In our tests on 74 crystals, 83 quadrupole couplings of various elements lay typically 10% from the measured ones, and within 25% four times in five, though small ones can be far off."}, "notes": ["The gradients are for atoms at rest. Vzz is the tensor's principal value of largest size. A coupling is the size of eQVzz/h, for the isotope's tabulated quadrupole moment Q (Stone, IAEA, INDC(NDS)-0833, 2021). A site's number counts its element's sites in the structure's order.", "The remaining notes are on the crystal's structure and ground state.", "A crystal with this formula and space group has been made, but this one began from another, predicted structure, and needn't have the same arrangement of atoms.", "r²SCAN puts Cu's and Ag's filled d levels too high, so such a compound's gap is typically 0.6 to 1.1 eV too narrow, and can close."], "caution": "Some of these results are doubtful; see the notes after them.", "values": {"sites": {"Ag1": {"Vzz_1e21_V_per_m2": -16.6, "asymmetry": 0.06}, "Ag2": {"Vzz_1e21_V_per_m2": 11.0, "asymmetry": 0.43}, "Cu": {"Vzz_1e21_V_per_m2": -7.99, "asymmetry": 0.13, "Vzz_axis": "at right angles to c (towards a neighbouring S)", "isotope": "63Cu", "quadrupole_coupling_size_MHz": 42.5, "highest_NQR_line_MHz": 21.3}, "S": {"Vzz_1e21_V_per_m2": 3.43, "asymmetry": 0.93, "isotope": "33S", "quadrupole_coupling_size_MHz": 5.76, "highest_NQR_line_MHz": 3.27}}}, "structure": {"origin_choice": 2, "cell": {"a": 9.191, "c": 10.926}, "sites": [["Ag", "8c", 0, 0, 0], ["Ag", "16f", 0.1423, 0.0042, 0.5754], ["Cu", "8e", 0, 0.25, 0.4725], ["S", "16f", 0.0145, 0.4845, 0.7775]], "relaxed_in": "r²SCAN", "starting_structure": "a calculated one from the Alexandria database"}, "ground_state": {"method": "r²SCAN", "program": "dft", "energy_above_hull_meV_per_atom": 13, "magnetic_order": "none"}, "notes_on_the_results": {"notes": ["Among the atoms of Cu, Vzz lies along 2 different directions.", "By Löwdin's projections, Cu's d orbitals hold 9.75 electrons, and dxy + dx²−y² − (dxz + dyz)/2 − dz² is +0.19, with z along the axis of Vzz. These counts move charge from anions to cations, so they compare only between sites with like neighbours, and to about 0.03 electron. A positive imbalance makes Vzz more positive, but uneven p orbitals, which aren't counted, often outweigh it.", "Where the asymmetry is near 1, Vzz's sign and axis say little."]}, "run_times": {"this_property": ["r²SCAN single point with electric field gradients (24 atoms, 96 k-points): 19 s on 16 vCPUs (Intel Xeon).", "r²SCAN single point (24 atoms, 96 k-points): 21 s on 16 vCPUs (Intel Xeon).", "Together these used 11 vCPU-minutes."]}}